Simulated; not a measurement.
{"formula": "Sc9HfZr2", "space_group": "P4/mmm", "property": "orbital make-up of the electronic states", "method": {"name": "r²SCAN, with Löwdin's projections of the states", "program": "our DFT code", "known_error": "In our tests on 61 crystals, our DFT code and VASP agreed within 0.05 eV on a centre and 1 point on a share nine times in ten, but another choice of orbitals often changes a share by 10 to 60% of itself, and typically moves a centre by 0.1 eV, or by 0.3 for an early metal's d and 0.7 for a metal's p."}, "notes": ["Our DFT code projects the states on free atoms' orbitals, made orthogonal by Löwdin's method, and our own script averages over energy, so counts and shares are approximate.", "A shell's centre is the mean energy of the middle 80% of its filled states, over all its element's atoms, and its marks are the means around their 10% and 90% points. Its count includes its share of the bonds, so a formally empty shell has one too.", "Energies are from the Fermi level, and states are counted down to −17 eV. A shell may have gaps between its marks, so its centre is a mean and needn't be a level. Weight in a distant band can pull a mark far out, and the centre too.", "Densities of states are of both spins, and are converged to about 5%, except beside narrow peaks and in dips. Those at the Fermi level are averaged over about 0.1 eV, so beside a steep edge they take in its tail.", "The rest of the states lies in shells that aren't named, such as most elements' outer s, or in no orbital, as between the atoms. Most metals' empty p shells aren't projected on, so their neighbours' counts and shares take in part of that weight.", "The d shell of Sc is wide enough to take in part of the neighbours' states, so its weight in the filled states and at the Fermi level can be too high.", "These states are calculated without spin–orbit coupling, which would split Hf 5d.", "The remaining notes are on the crystal's structure and ground state.", "r²SCAN can give a metal moments that are too large, or that the real one lacks, and can choose the wrong order."], "structure": {"cell": {"a": 4.605, "c": 13.651}, "sites": [["Sc", "1a", 0, 0, 0], ["Sc", "2e", 0, 0.5, 0.5], ["Sc", "2g", 0, 0, 0.3345], ["Sc", "4i", 0, 0.5, 0.1677], ["Hf", "1c", 0.5, 0.5, 0], ["Zr", "2h", 0.5, 0.5, 0.3336]], "relaxed_in": "r²SCAN", "starting_structure": "a calculated one from the Alexandria database"}, "values": {"filled_shells": {"Sc 3d": {"electrons_per_atom": 1.8, "centre_eV": -0.91, "lower_mark_eV": -2.1, "upper_mark_eV": -0.2}, "Hf 5d": {"electrons_per_atom": 3.2, "centre_eV": -0.97, "lower_mark_eV": -2.2, "upper_mark_eV": -0.2}, "Zr 4d": {"electrons_per_atom": 3.4, "centre_eV": -0.92, "lower_mark_eV": -2.1, "upper_mark_eV": -0.2}}, "states_at_the_fermi_level_per_eV_per_atom": 1.18, "mean_states_per_eV_per_atom_in_ranges_from_the_fermi_level": {"−1.5 to 0 eV": 1.27, "−0.3 to 0 eV": 1.49, "0 to 0.3 eV": 1.17, "0 to 1.5 eV": 1.46}, "shares_at_the_fermi_level_percent": {"Sc 3d": 52, "Zr 4d": 17, "Hf 5d": 9, "the rest": 21}, "states_at_the_fermi_level_per_eV_per_atom_of_its_element": {"Sc 3d": 0.82, "Hf 5d": 1.33, "Zr 4d": 1.2}}, "ground_state": {"method": "r²SCAN", "program": "our DFT code", "energy_above_hull_meV_per_atom": 102, "magnetic_order": "antiferromagnetic"}, "notes_on_the_results": {"notes": ["Within 1.5 eV of the Fermi level the density of states, per eV and atom and averaged over about 0.1 eV, is highest (1.87) at +1.00 eV. Within 1.5 eV of the Fermi level it is lowest (0.86) at −1.10 eV."]}, "run_times": {"this_property": ["Our DFT code, r²SCAN single point with density of states, 3 runs (24 atoms, 588-point k-mesh for the density of states, spin-polarised): from 3.3 min (192 k-points) to 6.3 min (432 k-points) on 16 vCPUs (AMD EPYC), summing to 15 min.", "Our DFT code, r²SCAN single point with density of states (24 atoms, 432 k-points, 588-point k-mesh for the density of states, spin-polarised): 16 min on 32 vCPUs (Intel Xeon).", "Our DFT code, r²SCAN single point with density of states, with its SCF unconverged (24 atoms, 432 k-points, 588-point k-mesh for the density of states, spin-polarised): 11 min on 16 vCPUs (Intel Xeon).", "Together these used 15 vCPU-hours."]}}